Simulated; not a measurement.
{"formula": "La2RhIn8", "space_group": "P4/mmm", "property": "phonon-limited electrical resistivity", "method": {"name": "Harmonic phonons and their coupling to the electrons by linear response in r²SCAN, without spin–orbit coupling, and then the Boltzmann equation, whose result our own script scales to the converged plasma energy", "program": "dft", "known_error": "In our tests it gave 0.35 to 1.6 times the measured resistivities of 37 compounds, and typically 0.85 times."}, "notes": ["The mesh of phonons stands for a supercell 12 Å wide. The electrons' smearing of 0.4 eV, with which the phonons were calculated, can hide a weak charge-density wave. For the sums over the Fermi surface, the phonons and their coupling were interpolated onto a much denser mesh.", "The resistivity that is given without an axis is the inverse of the conductivity's mean over directions, the mean free path is a mean too, and the plasma energy a root mean square.", "In our tests on 20 superconductors, λ in r²SCAN was typically 1.5 times the value inferred from experiment."], "caution": "Some of these results are doubtful; see the notes after them.", "values": {"resistivity_300K_microohm_cm": 21, "resistivity_by_axis_300K_microohm_cm": {"a": 17, "c": 41}, "resistivity_rise_300K_percent_per_K": 0.34, "resistivity_77K_microohm_cm": 4.3, "resistivity_of_8nm_wire_along_best_of_three_axes_300K_microohm_cm": 31, "current_weighted_mean_free_path_300K_nm": 9.0, "drude_lifetime_300K_fs": 11, "electronic_thermal_conductivity_by_wiedemann_franz_300K_W_per_m_K": 35, "plasma_energy_eV": 4.5, "plasma_energy_by_axis_eV": {"a": 5.1, "c": 3.2}, "root_mean_square_fermi_speed_1e6_m_per_s": 0.73, "states_of_both_spins_at_fermi_level_per_eV_per_atom": 0.37, "electron_phonon_coupling_lambda": 0.36, "transport_electron_phonon_coupling": 0.37, "phonon_energy_below_which_half_of_the_transport_coupling_lies_meV": 9.9, "phonon_energy_below_which_half_of_the_resistivity_at_77K_lies_meV": 9.4}, "structure": {"cell": {"a": 4.72, "c": 12.443}, "sites": [["La", "2g", 0, 0, 0.3055], ["Rh", "1a", 0, 0, 0], ["In", "2e", 0, 0.5, 0.5], ["In", "2h", 0.5, 0.5, 0.3055], ["In", "4i", 0, 0.5, 0.1177]], "relaxed_in": "r²SCAN", "starting_structure": "a measured one from the Crystallography Open Database"}, "ground_state": {"method": "r²SCAN", "program": "dft", "energy_above_hull_meV_per_atom": 1, "magnetic_order": "none"}, "notes_on_the_results": {"notes": ["In μΩ cm, the resistivity is 1207 times the transport coupling, λ_tr, over the square of the plasma energy in eV, times 0.98 for how fully 300 K excites the phonons, and times 0.99 for the rest: the current favours the states that scatter least, and the bands change within kT of the Fermi level. The rise with temperature and the value at 77 K are by Ziman's formula, which at 77 K lay 10 to 80% above the full Boltzmann equation in our tests.", "The wire is a square one along a, the best of three directions at right angles, whose walls scatter every electron diffusely. Wires in other directions may differ: in our two tests on cubic metals, they gave up to 7% more in NiAl, and about twice as much in ReO₃.", "The mean free path isn't scaled to the converged plasma energy, and its convergence with the mesh for the Fermi surface wasn't checked. With an eighth of the points on the mesh for the Fermi surface, the resistivity comes out 5% higher, and changes by up to 5% along single directions, and the wire's differs by 1%. The full mesh's density of states is within 3% of the converged one. The phonons' own mesh wasn't refined. The phonons were calculated directly at none of the wavevectors that would double the primitive cell, so an instability there could be missed."]}, "run_times": {"this_property": ["r²SCAN single point, 2 runs (11 atoms): 8 s (32 k-points) and 23 s (324 k-points) on 4 vCPUs (AMD EPYC).", "r²SCAN relaxation (11 atoms, 128 k-points, 2 steps): 6 s on 16 vCPUs (AMD EPYC).", "r²SCAN DFPT electron–phonon coupling with its ground state, Boltzmann resistivity and Eliashberg equations (11 atoms, 243 k-points, 9-point q-mesh, 4,608-point fine k- and q-mesh): 2.6 h on 60 vCPUs (Intel Xeon).", "Together these used 156 vCPU-hours."]}}